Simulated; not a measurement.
{"material": "Pt(111) on HfSi₂(101) (C49 structure)", "family": "metal films on ceramics with which they would react", "design": {"metal": "Pt(111)", "substrate": "HfSi2(101)"}, "interface": "Pt(111) on HfSi₂(101) (C49 structure)", "metal_structure": "fcc", "model": "A clean film on a clean face, at 0 K. It is strained to a common cell with at least six of its atoms to a layer, and never to a smaller one or a multiple of that, even where the two lattices match, so it usually meets the face at many different sites. The work of adhesion is the work to part them, or twice the metal's surface energy if that is less. The contact angle follows from it by the Young–Dupré equation.", "method": "r²SCAN+rVV10 with PAW at 450 eV, in the DFT code. The learned potential PET-MAD searched for the face's reconstruction and the film's placing, and DFT relaxed the lowest that it found, with the ceramic's lower half held and the film's outer layers rigid. There is no dipole correction. Each material's crystal and surface energy, and an insulator's band edges, were calculated once beforehand, and aren't among this design's timed runs.", "check_against_measurements": {"summary": "This method failed its check. On 45 pairs that would react, changes in the work of adhesion were 1.3 J/m² from those of liquid drops, mostly read at second hand, where 0.45 was allowed and predicting none gives 0.94. Under half of the large changes had the right sign. The drops' works were divided by 0.78, for temperature. A real drop lies on the products of its reaction, while this film lies on the unreacted crystal. The angle was not scored, and the height and any barrier are unchecked.", "properties": {}}, "caution": "Some of these results are doubtful; see the notes after them.", "work_of_adhesion_J_per_m2": 4.2, "work_to_part_J_per_m2": 4.47, "work_to_part_before_sides_relax_J_per_m2": 6.77, "work_to_part_by_PET_MAD_J_per_m2": 3.84, "given_back_as_sides_relax_J_per_m2": {"film": 1.8, "ceramic": 0.5}, "contact_angle_degrees": 0, "metal_surface_energy_J_per_m2": 2.1, "ceramic_surface_energy_mean_of_both_faces_J_per_m2": 1.95, "first_layer_above_highest_ceramic_atom_angstrom": 0.46, "first_layer_to_nearest_ceramic_atom": {"Pt–Hf": {"least_angstrom": 2.6, "mean_angstrom": 2.98, "film_atoms": 22, "film_atoms_near_the_least": 16, "near_means_within_angstrom": 0.35}, "Pt–Si": {"least_angstrom": 2.29, "mean_angstrom": 2.42, "film_atoms": 22, "film_atoms_near_the_least": 21, "near_means_within_angstrom": 0.35}}, "in_the_top_angstrom_of_a_cell_of_the_bare_face": "4 Si and 2 Hf", "area_angstrom2": 149.7, "film_principal_strains": [0.0438, -0.0231], "angle_as_laid_between_film_shortest_in_plane_bond_and_face_shortest_repeat_degrees": 13.2, "k_mesh": [3, 2, 1], "crystals": ["HfSi₂ is indexed in Cmcm, with a = 3.652 Å, b = 14.527 Å, c = 3.636 Å, as DFT relaxed it. It started from the Crystallography Open Database's entry 1538646, which PET-MAD relaxed first."], "structure_relaxed_by_PET_MAD": {"cell_angstrom": [[10.306, 0.0, 0.0], [0.0, 14.527, 0.0], [0.0, 0.0, 27.784]], "elements": ["Hf", "Hf", "Hf", "Hf", "Si", "Si", "Si", "Si", "Si", "Si", "Si", "Si", "Hf", "Hf", "Si", "Si", "Si", "Si", "Hf", "Hf", "Si", "Si", "Si", "Si", "Hf", "Hf", "Hf", "Hf", "Si", "Si", "Si", "Si", "Si", "Si", "Si", "Si", "Hf", "Hf", "Hf", "Hf", "Si", "Si", "Si", "Si", "Si", "Si", "Si", "Si", "Hf", "Hf", "Hf", "Hf", "Si", "Si", "Si", "Si", "Si", "Si", "Si", "Si", "Hf", "Hf", "Hf", "Hf", "Si", "Si", "Si", "Si", "Si", "Si", "Si", "Si", "Hf", "Hf", "Si", "Si", "Si", "Si", "Hf", "Hf", "Si", "Si", "Si", "Si", "Pt", "Pt", "Pt", "Pt", "Pt", "Pt", "Pt", "Pt", "Pt", "Pt", "Pt", "Pt", "Pt", "Pt", "Pt", "Pt", "Pt", "Pt", "Pt", "Pt", "Pt", "Pt", "Pt", "Pt", "Pt", "Pt", "Pt", "Pt", "Pt", "Pt", "Pt", "Pt", "Pt", "Pt", "Pt", "Pt", "Pt", "Pt", "Pt", "Pt", "Pt", "Pt", "Pt", "Pt", "Pt", "Pt", "Pt", "Pt", "Pt", "Pt", "Pt", "Pt", "Pt", "Pt", "Pt", "Pt", "Pt", "Pt", "Pt", "Pt", "Pt", "Pt", "Pt", "Pt", "Pt", "Pt", "Pt", "Pt", "Pt", "Pt", "Pt", "Pt", "Pt", "Pt", "Pt", "Pt", "Pt", "Pt", "Pt", "Pt", "Pt", "Pt", "Pt", "Pt", "Pt", "Pt", "Pt", "Pt"], "positions_angstrom": [[0.655, 8.735, 5.807], [5.808, 8.735, 5.807], [3.231, 13.056, 5.807], [8.384, 13.056, 5.807], [0.662, 13.846, 5.5], [5.815, 13.846, 5.5], [3.239, 7.946, 5.5], [8.392, 7.946, 5.5], [0.725, 3.735, 5.818], [5.878, 3.735, 5.818], [3.301, 3.53, 5.82], [8.454, 3.53, 5.82], [1.899, 1.503, 6.955], [7.052, 1.503, 6.955], [1.894, 6.382, 6.636], [7.047, 6.382, 6.636], [1.949, 10.889, 6.901], [7.102, 10.889, 6.901], [4.474, 5.761, 6.955], [9.627, 5.761, 6.955], [4.47, 0.881, 6.636], [9.623, 0.881, 6.636], [4.525, 10.902, 6.9], [9.678, 10.902, 6.9], [3.26, 8.751, 8.207], [8.413, 8.751, 8.207], [0.684, 13.039, 8.206], [5.837, 13.039, 8.206], [3.286, 13.832, 8.241], [8.439, 13.832, 8.241], [0.71, 7.957, 8.241], [5.863, 7.957, 8.241], [3.227, 3.634, 8.236], [8.38, 3.634, 8.236], [0.65, 3.629, 8.235], [5.803, 3.629, 8.235], [4.534, 1.532, 9.508], [9.687, 1.532, 9.508], [1.958, 5.732, 9.508], [7.11, 5.732, 9.508], [4.534, 6.486, 9.508], [9.687, 6.486, 9.508], [1.958, 0.777, 9.508], [7.11, 0.777, 9.508], [4.534, 10.891, 9.508], [9.687, 10.891, 9.508], [1.958, 10.899, 9.508], [7.11, 10.899, 9.508], [0.65, 8.742, 10.877], [5.825, 8.758, 10.821], [3.193, 13.056, 10.848], [8.381, 13.1, 10.892], [0.604, 13.905, 10.887], [5.797, 13.753, 10.756], [3.238, 8.032, 10.773], [8.383, 7.956, 10.816], [0.668, 3.611, 10.8], [5.895, 3.603, 10.87], [3.267, 3.665, 10.82], [8.452, 3.587, 10.916], [1.955, 1.568, 12.045], [7.099, 1.459, 12.149], [4.616, 5.77, 11.994], [9.772, 5.734, 12.042], [2.002, 6.511, 12.138], [7.168, 6.429, 12.245], [4.516, 0.737, 12.023], [9.669, 0.888, 12.631], [1.934, 10.898, 11.925], [7.135, 10.936, 11.982], [4.56, 10.892, 11.894], [9.583, 10.956, 11.983], [3.315, 8.823, 13.293], [8.418, 8.749, 13.323], [3.09, 14.204, 13.6], [8.26, 13.559, 13.695], [3.367, 3.77, 13.321], [8.509, 3.471, 13.515], [0.65, 13.059, 13.477], [5.684, 13.037, 13.276], [0.701, 7.605, 13.846], [5.958, 10.094, 13.896], [1.137, 3.036, 14.121], [5.865, 3.69, 13.383], [12.287, 8.498, 15.627], [9.468, 7.765, 15.622], [16.089, 7.653, 13.771], [13.375, 6.23, 14.243], [13.546, 11.746, 13.758], [10.907, 10.103, 13.777], [7.531, 9.629, 15.635], [14.864, 9.254, 15.64], [11.698, 11.839, 15.7], [9.003, 11.939, 15.226], [16.156, 11.737, 15.605], [12.134, 15.496, 15.153], [9.516, 14.861, 15.213], [17.067, 14.478, 15.28], [14.357, 13.728, 15.617], [13.198, 18.324, 15.599], [9.65, 17.595, 15.53], [6.934, 17.172, 15.191], [14.822, 16.307, 14.108], [10.812, 5.356, 14.672], [8.093, 20.237, 14.347], [15.754, 19.729, 15.105], [13.83, 7.921, 17.751], [11.037, 7.271, 17.79], [8.145, 6.636, 17.666], [15.722, 6.022, 17.659], [14.746, 10.69, 17.826], [11.985, 10.005, 17.786], [9.217, 9.324, 17.782], [16.597, 8.607, 17.791], [12.981, 12.714, 17.783], [10.13, 11.988, 17.792], [7.378, 11.334, 17.797], [13.899, 15.383, 17.684], [11.061, 14.603, 17.616], [8.274, 13.953, 17.647], [15.823, 13.36, 17.816], [14.856, 17.952, 17.676], [11.884, 17.216, 17.689], [9.1, 16.533, 17.813], [16.681, 15.988, 17.631], [12.903, 19.864, 17.739], [10.043, 19.245, 17.672], [7.281, 18.606, 17.552], [15.418, 7.596, 20.018], [12.608, 6.936, 20.018], [9.797, 6.276, 20.018], [6.986, 5.615, 20.018], [16.355, 10.237, 20.018], [13.544, 9.577, 20.018], [10.734, 8.917, 20.018], [7.923, 8.256, 20.018], [14.481, 12.218, 20.018], [11.671, 11.558, 20.018], [8.86, 10.898, 20.018], [15.418, 14.86, 20.018], [12.608, 14.199, 20.018], [9.797, 13.539, 20.018], [6.986, 12.879, 20.018], [16.355, 17.501, 20.018], [13.544, 16.84, 20.018], [10.734, 16.18, 20.018], [7.923, 15.52, 20.018], [14.481, 19.482, 20.018], [11.671, 18.821, 20.018], [8.86, 18.161, 20.018], [12.295, 8.476, 22.284], [9.484, 7.816, 22.284], [16.98, 7.156, 22.284], [14.169, 6.496, 22.284], [13.232, 11.118, 22.284], [10.421, 10.457, 22.284], [7.611, 9.797, 22.284], [15.106, 9.137, 22.284], [11.358, 13.099, 22.284], [8.548, 12.438, 22.284], [16.043, 11.778, 22.284], [12.295, 15.74, 22.284], [9.484, 15.08, 22.284], [16.98, 14.419, 22.284], [14.169, 13.759, 22.284], [13.232, 18.381, 22.284], [10.421, 17.721, 22.284], [7.611, 17.06, 22.284], [15.106, 16.4, 22.284], [11.358, 5.835, 22.284], [8.548, 19.702, 22.284], [16.043, 19.041, 22.284]]}, "structure_relaxed_by_DFT": {"cell_angstrom": [[10.306, 0.0, 0.0], [0.0, 14.527, 0.0], [0.0, 0.0, 27.784]], "elements": ["Hf", "Hf", "Hf", "Hf", "Si", "Si", "Si", "Si", "Si", "Si", "Si", "Si", "Hf", "Hf", "Si", "Si", "Si", "Si", "Hf", "Hf", "Si", "Si", "Si", "Si", "Hf", "Hf", "Hf", "Hf", "Si", "Si", "Si", "Si", "Si", "Si", "Si", "Si", "Hf", "Hf", "Hf", "Hf", "Si", "Si", "Si", "Si", "Si", "Si", "Si", "Si", "Hf", "Hf", "Hf", "Hf", "Si", "Si", "Si", "Si", "Si", "Si", "Si", "Si", "Hf", "Hf", "Hf", "Hf", "Si", "Si", "Si", "Si", "Si", "Si", "Si", "Si", "Hf", "Hf", "Si", "Si", "Si", "Si", "Hf", "Hf", "Si", "Si", "Si", "Si", "Pt", "Pt", "Pt", "Pt", "Pt", "Pt", "Pt", "Pt", "Pt", "Pt", "Pt", "Pt", "Pt", "Pt", "Pt", "Pt", "Pt", "Pt", "Pt", "Pt", "Pt", "Pt", "Pt", "Pt", "Pt", "Pt", "Pt", "Pt", "Pt", "Pt", "Pt", "Pt", "Pt", "Pt", "Pt", "Pt", "Pt", "Pt", "Pt", "Pt", "Pt", "Pt", "Pt", "Pt", "Pt", "Pt", "Pt", "Pt", "Pt", "Pt", "Pt", "Pt", "Pt", "Pt", "Pt", "Pt", "Pt", "Pt", "Pt", "Pt", "Pt", "Pt", "Pt", "Pt", "Pt", "Pt", "Pt", "Pt", "Pt", "Pt", "Pt", "Pt", "Pt", "Pt", "Pt", "Pt", "Pt", "Pt", "Pt", "Pt", "Pt", "Pt", "Pt", "Pt", "Pt", "Pt", "Pt", "Pt"], "positions_angstrom": [[0.655, 8.735, 5.807], [5.808, 8.735, 5.807], [3.231, 13.056, 5.807], [8.384, 13.056, 5.807], [0.662, 13.846, 5.5], [5.815, 13.846, 5.5], [3.239, 7.946, 5.5], [8.392, 7.946, 5.5], [0.725, 3.735, 5.818], [5.878, 3.735, 5.818], [3.301, 3.53, 5.82], [8.454, 3.53, 5.82], [1.899, 1.503, 6.955], [7.052, 1.503, 6.955], [1.894, 6.382, 6.636], [7.047, 6.382, 6.636], [1.949, 10.889, 6.901], [7.102, 10.889, 6.901], [4.474, 5.761, 6.955], [9.627, 5.761, 6.955], [4.47, 0.881, 6.636], [9.623, 0.881, 6.636], [4.525, 10.902, 6.9], [9.678, 10.902, 6.9], [3.26, 8.751, 8.207], [8.413, 8.751, 8.207], [0.684, 13.039, 8.206], [5.837, 13.039, 8.206], [3.286, 13.832, 8.241], [8.439, 13.832, 8.241], [0.71, 7.957, 8.241], [5.863, 7.957, 8.241], [3.227, 3.634, 8.236], [8.38, 3.634, 8.236], [0.65, 3.629, 8.235], [5.803, 3.629, 8.235], [4.534, 1.532, 9.508], [9.687, 1.532, 9.508], [1.958, 5.732, 9.508], [7.11, 5.732, 9.508], [4.534, 6.486, 9.508], [9.687, 6.486, 9.508], [1.958, 0.777, 9.508], [7.11, 0.777, 9.508], [4.534, 10.891, 9.508], [9.687, 10.891, 9.508], [1.958, 10.899, 9.508], [7.11, 10.899, 9.508], [0.659, 8.718, 10.891], [5.824, 8.756, 10.834], [3.203, 13.052, 10.859], [8.407, 13.096, 10.903], [0.616, 13.94, 10.923], [5.823, 13.729, 10.747], [3.247, 8.022, 10.761], [8.386, 7.971, 10.796], [0.653, 3.609, 10.802], [5.854, 3.608, 10.838], [3.226, 3.642, 10.817], [8.418, 3.596, 10.897], [1.956, 1.574, 12.134], [7.089, 1.49, 12.149], [4.603, 5.768, 12.018], [9.732, 5.731, 12.033], [2.001, 6.483, 12.092], [7.161, 6.456, 12.217], [4.513, 0.676, 11.999], [9.688, 0.959, 12.606], [1.957, 10.883, 11.964], [7.181, 10.92, 11.98], [4.62, 10.894, 11.911], [9.608, 10.948, 11.998], [3.353, 8.77, 13.275], [8.433, 8.727, 13.284], [3.149, 14.085, 13.584], [8.322, 13.652, 13.642], [3.188, 3.733, 13.301], [8.308, 3.56, 13.55], [0.673, 13.022, 13.518], [5.764, 13.021, 13.272], [0.74, 7.63, 13.767], [6.086, 10.076, 13.918], [1.216, 2.918, 14.544], [5.721, 3.636, 13.358], [12.363, 8.408, 15.604], [9.582, 7.749, 15.61], [16.129, 7.689, 13.766], [13.222, 6.068, 14.222], [13.621, 11.663, 13.796], [10.907, 10.041, 13.762], [7.768, 9.702, 15.622], [14.876, 9.351, 15.584], [11.67, 11.691, 15.646], [8.968, 12.168, 15.358], [16.324, 11.721, 15.612], [12.249, 15.306, 15.244], [9.586, 14.994, 15.161], [17.155, 14.519, 15.29], [14.506, 13.691, 15.603], [13.5, 18.241, 15.65], [9.464, 17.78, 15.504], [6.74, 17.227, 15.259], [14.771, 16.249, 14.056], [10.678, 5.348, 14.482], [8.038, 20.354, 14.373], [15.736, 19.811, 14.962], [13.983, 7.856, 17.678], [11.179, 7.19, 17.75], [8.253, 6.557, 17.587], [15.872, 5.953, 17.547], [14.901, 10.629, 17.813], [12.146, 9.918, 17.748], [9.359, 9.249, 17.76], [16.716, 8.543, 17.668], [13.1, 12.603, 17.677], [10.281, 11.902, 17.789], [7.54, 11.282, 17.789], [14.046, 15.278, 17.686], [11.195, 14.53, 17.619], [8.427, 13.909, 17.621], [15.952, 13.291, 17.788], [15.023, 17.872, 17.722], [12.067, 17.138, 17.643], [9.286, 16.475, 17.728], [16.833, 15.909, 17.65], [13.058, 19.81, 17.695], [10.204, 19.175, 17.681], [7.444, 18.516, 17.566], [15.591, 7.542, 19.95], [12.781, 6.882, 19.95], [9.97, 6.222, 19.95], [7.159, 5.561, 19.95], [16.528, 10.183, 19.95], [13.718, 9.523, 19.95], [10.907, 8.863, 19.95], [8.096, 8.202, 19.95], [14.655, 12.164, 19.95], [11.844, 11.504, 19.95], [9.033, 10.844, 19.95], [15.591, 14.806, 19.95], [12.781, 14.145, 19.95], [9.97, 13.485, 19.95], [7.159, 12.825, 19.95], [16.528, 17.447, 19.95], [13.718, 16.786, 19.95], [10.907, 16.126, 19.95], [8.096, 15.466, 19.95], [14.655, 19.428, 19.95], [11.844, 18.767, 19.95], [9.033, 18.107, 19.95], [12.468, 8.423, 22.217], [9.658, 7.762, 22.217], [17.153, 7.102, 22.217], [14.342, 6.442, 22.217], [13.405, 11.064, 22.217], [10.595, 10.404, 22.217], [7.784, 9.743, 22.217], [15.279, 9.083, 22.217], [11.532, 13.045, 22.217], [8.721, 12.384, 22.217], [16.216, 11.724, 22.217], [12.468, 15.686, 22.217], [9.658, 15.026, 22.217], [17.153, 14.365, 22.217], [14.342, 13.705, 22.217], [13.405, 18.327, 22.217], [10.595, 17.667, 22.217], [7.784, 17.007, 22.217], [15.279, 16.346, 22.217], [11.532, 5.781, 22.217], [8.721, 19.648, 22.217], [16.216, 18.988, 22.217]]}, "work_of_adhesion_is_capped": "The calculated work to part is larger than the metal's own work of cohesion, so the work of adhesion is the latter. The work to part is the interface's, and a margin of under about 0.1 J/m² doesn't settle which would break first.", "notes_on_the_results": {"warnings": ["The first layer's atoms have moved sideways against one another by 0.7 Å in rms, so that layer has turned or rearranged under the rest of the film, and the results are for that structure. In PET-MAD this placing takes 3.84 J/m² to part, against a median of 3.64 for all 16.", "The first layer has been pulled out of shape. For 4 of its 22 Pt, the nearest atom of the film's other layers is 3.83 to 4.18 Å away, against 2.76 Å as it was laid. Parting the film just behind that layer wasn't calculated.", "The ceramic's top, from which the height is taken, is at its highest Si, and 1.03 Å above the bare face's. Of the atoms in its outer 1 Å, 8 of 9 Si have risen by 0.11 to 1.35 Å and 1 of 4 Hf has risen by 0.31 Å. The rest have kept their heights within 0.1 Å.", "Relaxed from where they part, the two sides would give 4.53 J/m². The work to part is less, since a side lies lower when it's relaxed as it was first made.", "The ceramic itself would cleave for less than the work of adhesion, at 3.89 J/m².", "In every placing that PET-MAD tried, some atom left its layer, so this interface is not abrupt.", "By PET-MAD's energies of known phases, these two would react, by 0.74 eV an atom. This is their contact before any new phase has grown."]}, "run_times": ["search of a film's placings with PET-MAD (172 atoms): 371 s on 16 vCPUs (AMD EPYC).", "r²SCAN+rVV10 relaxation of a slab, 6 runs (84 to 172 atoms): 87 to 5,080 s each on 16 vCPUs (AMD EPYC, Intel Xeon)."]}